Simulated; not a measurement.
{"formula": "FeIr3", "space_group": "Pmmn", "property": "relaxed structure and formation energy", "method": {"name": "r²SCAN", "program": "dft", "known_error": "On magnetic metals in our tests, it missed measured formation enthalpies by 0.08 eV per atom and volumes by 2% on average. Its competing phases and elements may have used any of our builds. Put on one zero, their energies agreed within 0.13 meV per atom in nine of ten, but about one magnetic run in fifty ended in another state."}, "notes": ["A learned potential took the relaxation's first steps, and DFT finished it. No distortion of lower symmetry was looked for, except any that an order of spins or orbitals brings, so the crystal may be unstable against one.", "The values with spin–orbit coupling rest on a further run, with no atom moved and the spins started along c. All the others leave it out.", "The hull is built from a list of measured and predicted phases of these elements, in the same method. Most of those were relaxed by a learned potential and then loosely by DFT, which in a few left the potential's cell as it was.", "In our tests the cohesive energies of 22 transition metals missed by 0.4 eV per atom on average, and a compound carries its elements' errors in proportion.", "The states at the Fermi level are averaged over about 0.1 eV.", "A label such as Ir1 counts that element's sites, in the structure's order.", "The formation energy is relative to ferromagnetic bcc Fe and fcc Ir.", "r²SCAN puts the magnetic metals Cr, Fe and Co too low in energy beside many of their compounds, so one that has been made can seem unstable, most of all where that element is among its competing phases. In our tests, the formation energies of CoSb, Co₂P, Zr₂Co, HfCo₂, FeGe, FeSi and Cr₃Si lay about 0.1 to 0.2 eV per atom above measured ones, but those of Pt's alloys with Cr or Fe (CrPt₃, FePt, FePt₃ and Fe₃Pt) lay about as far below.", "r²SCAN can give a metal moments that are too large, or that the real one lacks, and can choose the wrong order."], "caution": "Some of these results are doubtful; see the notes after them.", "values": {"formation_energy_eV_per_atom": -0.068, "energy_above_hull_meV_per_atom": 46, "cohesive_energy_eV_per_atom": 6.58, "band_gap_eV": 0.0, "states_at_fermi_level_per_eV_per_atom": 0.7, "unenhanced_sommerfeld_coefficient_mJ_per_K2_per_mol_of_atoms": 1.65, "density_g_per_cm3": 19.1, "volume_Å3_per_atom": 13.75, "magnetic_order": "antiferromagnetic", "kind_of_order_is_decided_in_this_method": true, "net_moment_μB_per_formula_unit": 0.0, "formation_energy_with_spin_orbit_eV_per_atom": -0.072, "band_gap_with_spin_orbit_eV": 0.0, "states_at_fermi_level_with_spin_orbit_per_eV_per_atom": 0.73, "dimensions_of_bonding": 3, "is_polar": false, "nearest_neighbours_Å": {"Fe–Ir": 2.67}, "neighbours": {"Fe": "12 Ir (6 at 2.67, 4 at 2.70 and 2 at 2.71 Å) [anticuboctahedron]", "Ir1": "4 Fe (2 at 2.67 and 2 at 2.71 Å) and 8 Ir (2 at 2.67, 4 at 2.68 and 2 at 2.71 Å) [anticuboctahedron]", "Ir2": "4 Fe (2 at 2.67 and 2 at 2.70 Å) and 8 Ir at 2.67 to 2.72 Å [anticuboctahedron]"}, "shortest_distances_of_other_pairs_Å": {"Fe–Fe": 3.81}, "lowest_mixture_of_other_formulas": [{"formula": "FeIr7", "space_group": "Fm-3m", "share_of_atoms": 0.667, "formation_energy_eV_per_atom": -0.071, "structure_is_from": "Alexandria"}, {"formula": "FeIr", "space_group": "Pm-3m", "share_of_atoms": 0.333, "formation_energy_eV_per_atom": -0.2, "structure_is_by_analogy": true}], "energy_above_that_mixture_meV_per_atom": 46}, "measured": ["Measured on Ir3Fe (chengdeite, Pm-3m): density 19.3 g/cm³ (X-ray density)."], "structure": {"origin_choice": 2, "cell": {"a": 4.351, "b": 5.42, "c": 4.663}, "sites": [["Fe", "2a", 0.25, 0.25, 0.1674], ["Ir", "2b", 0.25, 0.75, 0.1631], ["Ir", "4e", 0.25, 0.5009, 0.668]], "relaxed_in": "r²SCAN", "before_relaxation": {"source": "a calculated one from the Open Quantum Materials Database", "space_group": "Pmmn", "origin_choice": 2, "cell": {"a": 4.347, "b": 5.448, "c": 4.688}, "sites": [["Fe", "2a", 0.25, 0.25, 0.1697], ["Ir", "2b", 0.25, 0.75, 0.161], ["Ir", "4e", 0.25, 0.5022, 0.669]]}}, "notes_on_the_results": {"notes": ["Another structure of this formula, one from the Materials Project in space group I4/mmm, lies 30 meV per atom below the crystal. That structure has a formation energy of −0.099 eV per atom and 13.8 Å³ per atom, and is listed with 4 atoms in its primitive cell. On its own mesh of k-points, that structure's gap is zero in r²SCAN.", "Another structure of this formula, one from the Materials Project in space group Pm-3m, lies 15 meV per atom below the crystal.", "In its magnetic order, a distortion shifts atoms by up to 0.01 Å, which is averaged out in the structure that is given."]}, "run_times": {"relaxation_and_ground_state": ["The learned potential PET-OMat, first guess at the structure, which DFT may not use (8 atoms): 9 s on 4 vCPUs (AMD EPYC).", "r²SCAN single point, 10 runs (8 atoms): from 7 s (300 k-points, light settings) to 20 s (300 k-points, spin-polarised, light settings) on 4 vCPUs (AMD EPYC), summing to 2.1 min.", "r²SCAN single point, 16 runs (spin-polarised): from 9 s (16 atoms, 150 k-points, light settings) to 76 s (32 atoms, 216 k-points) on 16 vCPUs (AMD EPYC), summing to 6.0 min.", "r²SCAN relaxation, 5 runs (spin-polarised, 5 steps): from 11 s (8 atoms, 360 k-points) to 82 s (32 atoms, 100 k-points) on 16 vCPUs (AMD EPYC), summing to 3.0 min.", "r²SCAN single point with band energies (32 atoms, 216 k-points, bands at 158 k-points, spin-polarised): 2.8 min on 16 vCPUs (AMD EPYC).", "r²SCAN single point with density of states (32 atoms, 50 k-points, 400-point k-mesh for the density of states, spin-polarised): 66 s on 16 vCPUs (AMD EPYC).", "r²SCAN+SOC single point with density of states (32 atoms, 50 k-points, 400-point k-mesh for the density of states): 5.3 min on 16 vCPUs (AMD EPYC).", "Together these used 5.0 vCPU-hours."]}}